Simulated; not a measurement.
{"formula": "MoCl3", "space_group": "P-31c", "property": "magnetocrystalline anisotropy and orbital moments", "method": {"name": "r²SCAN with spin–orbit coupling, in the projected form, by second variation, without the spins' canting", "program": "dft", "known_error": "On insulators with first-row d³ or high-spin d⁵ ions in our tests, it missed the measured anisotropy by up to 0.35 meV per magnetic atom. On eight of those in the DFT code, second variation missed by up to 0.13 meV, which was half of that crystal's measured value, and gave the wrong sign for one with a tiny anisotropy. r²SCAN has no unique form for spins that can tilt. On 60 random magnets with small cells, in the DFT code but with older PAW data and coarser k-meshes, the spin–orbit part in its multicollinear form, which we trust less, differed from the projected form's by a median of 21%, and had the other sign for 6."}, "notes": ["With 4d and 5d ions we have set three insulators against measurements, whose sizes are uncertain by a factor of two or three. For SrRu₂O₆ and NaOsO₃ r²SCAN gave the measured easy axis, but a smaller size, by up to about five times, or fifteen with canting left out. For (NH₄)₂ReF₆, with rubidium standing in for its ammonium, it gave about twice the size that a powder's susceptibility suggests, and the other sign.", "The anisotropy is for 0 K, and includes the dipolar energy. We haven't tested the orbital moments against measurements.", "The remaining notes are on the crystal's structure and ground state.", "r²SCAN+U+rVV10 can choose the wrong magnetic order, or give one to a crystal that really has none."], "caution": "The crystal's structure or ground state is in some doubt; see the notes after the results.", "structure": {"cell": {"a": 6.193, "c": 11.684}, "sites": [["Mo", "2a", 0, 0, 0.25], ["Mo", "2c", "1/3", "2/3", 0.25], ["Cl", "12i", 0.0106, 0.3335, 0.1293]], "relaxed_in": "r²SCAN+U+rVV10 (U = 2.7 eV on Mo)", "starting_structure": "a measured one from the Crystallography Open Database"}, "values": {"anisotropy_constant_MJ_per_m3": 0.2, "anisotropy_energy_meV_per_magnetic_atom": 0.12, "easy_axis": "c", "direction_is_clear_of_the_known_error": false, "orbital_moments_μB": {"spins along c": {"Mo1": -0.052, "Mo2": -0.052}, "spins along [1 −1 0]": {"Mo1": -0.048, "Mo2": -0.048}}}, "ground_state": {"method": "r²SCAN+U+rVV10", "program": "dft", "energy_above_hull_meV_per_atom": 0, "magnetic_order": "antiferromagnetic"}, "notes_on_the_results": {"notes": ["In the calculated order, spins are opposed in all of the Mo1–Mo2 pairs at 3.58 Å. An element's sites are numbered as they come in the structure. The real crystal's pattern can be another.", "Spin–orbit coupling is added to the collinear state by second variation. In r²SCAN the spin moments within atomic spheres are Mo1 ±2.03, Mo2 ±2.02 μB. This calculation leaves out the U, so its moments and gap differ from the ground state's. Without spin–orbit coupling, and on a rough k-mesh, the gap is about 2.5 eV.", "The easiest direction comes out as c. Spins along [1 −1 0] cost 0.122 meV per magnetic atom more, and along [110], the hardest, 0.122. The barrier between the first two is K = 0.201 MJ/m³. In our tests on insulators semilocal functionals have missed by as much as this K, so which direction is easiest is in some doubt.", "In meV per magnetic atom, the energy along [1 −1 0] less that along c is made of +0.109 from spin–orbit coupling in second variation and +0.013 from the dipolar fields between the atoms (without a sample's shape). Half the change in each element's spin–orbit energy is Mo +0.101, Cl +0.010. That splits what two elements cause together equally between them, and would add up to the first part if second order were exact.", "Orbital moments are means over a site's atoms, projected on orthogonalised (Löwdin) atomic orbitals, in second variation, and positive where parallel to the atom's spin.", "The dipolar part is summed over the spin density of the run without spin–orbit coupling. It leaves out each atom's field on itself, taking an atom to be all the points that lie nearest to it.", "In its projected form, r²SCAN sees the spin density only along the direction that is being tested, so a tilt of the spins away from that direction has no exchange field. Symmetry lets the spins cant when they lie along some of these directions. The projected form leaves out the energy of that canting, which can exceed the whole anisotropy, and reverse its sign. Second variation in the multicollinear form, which includes canting but can also give an ion a false anisotropy, above all one of spin ½, would make the whole energy along [1 −1 0] less that along c +0.116 meV per magnetic atom, in place of +0.122.", "The finest k-mesh has 240 points, with a smearing of 0.05 eV. The directions are compared by their free energies at that smearing. The PAW data and the cutoff, of 495 eV, are the defaults of the DFT code.", "The remaining notes are on the crystal's structure and ground state.", "Its volume ends 9% larger than in the measured structure from which it began, which is beyond the usual error.", "The crystal's relaxation began in space group C2/c with 16 atoms in the primitive cell, and ended within 0.03 Å of the higher symmetry of space group P-31c.", "The gap in r²SCAN+U+rVV10 may be too narrow, but a U on Mo or W can also open a gap in a crystal that is really a metal."]}, "run_times": {"this_property": ["r²SCAN single point (16 atoms, 30 k-points, spin-polarised): 52 s on 4 vCPUs (Intel Xeon).", "NumPy and SciPy, dipolar sum over the spin density: 28 s on 4 vCPUs (Intel Xeon).", "r²SCAN single point with force-theorem magnetic anisotropy, continued from the converged state, 3 runs (16 atoms, 30 k-points, spin-polarised): from 2.3 min to 9.0 min (240-point k-mesh for the non-self-consistent bands) on 4 vCPUs (Intel Xeon), summing to 18 min.", "Together these used 79 vCPU-minutes."]}}